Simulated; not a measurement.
{"formula": "AuSn5Te4", "space_group": "I4/mmm", "property": "orbital make-up of the electronic states", "method": {"name": "r²SCAN+rVV10, with Löwdin's projections of the states", "program": "our DFT code", "known_error": "In our tests on 61 crystals, our DFT code and VASP agreed within 0.05 eV on a centre and 1 point on a share nine times in ten, but another choice of orbitals often changes a share by 10 to 60% of itself, and typically moves a centre by 0.1 eV, or by 0.3 for an early metal's d and 0.7 for a metal's p."}, "notes": ["Our DFT code projects the states on free atoms' orbitals, made orthogonal by Löwdin's method, and our own script averages over energy, so counts and shares are approximate.", "A shell's centre is the mean energy of the middle 80% of its filled states, over all its element's atoms, and its marks are the means around their 10% and 90% points. Its count includes its share of the bonds, so a formally empty shell has one too.", "Energies are from the Fermi level, and states are counted down to −12 eV, or −17 for Sn 5s, Sn 5p, Te 5s and Te 5p. A shell may have gaps between its marks, so its centre is a mean and needn't be a level. Weight in a distant band can pull a mark far out, and the centre too.", "Densities of states are of both spins, and are converged to about 5%, except beside narrow peaks and in dips. Those at the Fermi level are averaged over about 0.1 eV, so beside a steep edge they take in its tail.", "The rest of the states lies in shells that aren't named, such as most elements' outer s, or in no orbital, as between the atoms. Most metals' empty p shells aren't projected on, so their neighbours' counts and shares take in part of that weight.", "These states are calculated without spin–orbit coupling, which would split Au 5d, Sn 5p and Te 5p."], "values": {"filled_shells": {"Au 5d": {"electrons_per_atom": 9.7, "centre_eV": -4.59, "lower_mark_eV": -5.4, "upper_mark_eV": -3.6}, "Sn 5s": {"electrons_per_atom": 1.8, "centre_eV": -6.58, "lower_mark_eV": -9.6, "upper_mark_eV": -1.4}, "Sn 5p": {"electrons_per_atom": 2.1, "centre_eV": null, "lower_mark_eV": null, "upper_mark_eV": -0.9}, "Te 5s": {"electrons_per_atom": 1.8, "centre_eV": -11.67, "lower_mark_eV": -12.7, "upper_mark_eV": -7.1}, "Te 5p": {"electrons_per_atom": 4.2, "centre_eV": -3.28, "lower_mark_eV": -6.9, "upper_mark_eV": -1.1}}, "states_at_the_fermi_level_per_eV_per_atom": 0.28, "mean_states_per_eV_per_atom_in_ranges_from_the_fermi_level": {"−1.5 to 0 eV": 0.4, "−0.3 to 0 eV": 0.26, "0 to 0.3 eV": 0.29, "0 to 1.5 eV": 0.42}, "shares_at_the_fermi_level_percent": {"Sn 5p": 56, "Te 5p": 22, "Sn 5s": 11, "Te 5s": 2, "Au 5d": 2, "the rest": 7}, "states_at_the_fermi_level_per_eV_per_atom_of_its_element": {"Au 5d": 0.063, "Sn 5s": 0.062, "Sn 5p": 0.32, "Te 5s": 0.017, "Te 5p": 0.15}}, "structure": {"cell": {"a": 4.362, "c": 30.919}, "sites": [["Au", "2a", 0, 0, 0], ["Sn", "2b", 0, 0, 0.5], ["Sn", "4e", 0, 0, 0.0892], ["Sn", "4e", 0, 0, 0.2981], ["Te", "4e", 0, 0, 0.1975], ["Te", "4e", 0, 0, 0.3984]], "relaxed_in": "r²SCAN+rVV10", "starting_structure": "a calculated one from the Alexandria database"}, "ground_state": {"method": "r²SCAN+rVV10", "program": "our DFT code", "energy_above_hull_meV_per_atom": 63, "magnetic_order": "none"}, "notes_on_the_results": {"notes": ["Part of Sn 5p lies far down, among the s bands, which pull its lower mark down to −9.9 eV, and can pull its centre too, which comes out at −3.74 eV, so neither is given as a value.", "Within 1.5 eV of the Fermi level the density of states, per eV and atom and averaged over about 0.1 eV, is highest (0.56) at +1.25 eV. Within 1.5 eV of the Fermi level it is lowest (0.26) at −0.20 eV."]}, "run_times": {"this_property": ["Our DFT code, r²SCAN+rVV10 single point with density of states (10 atoms, 8×8×8 k-mesh, 15×15×15 k-mesh for the density of states): 45 s on 16 vCPUs (AMD EPYC)."]}}